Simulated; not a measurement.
{"formula": "Ca2La3Sb3", "space_group": "P6_3/mcm", "property": "relaxed structure and formation energy", "method": {"name": "r²SCAN+rVV10", "program": "dft", "known_error": "On compounds with a large volume per atom in our tests, it missed measured formation enthalpies by 0.06 eV per atom and volumes by 1.7% on average. Its competing phases and elements may have used any of our builds. Put on one zero, their energies agreed within 0.13 meV per atom in nine of ten, but about one magnetic run in fifty ended in another state."}, "notes": ["A learned potential took the relaxation's first steps, and DFT finished it. No distortion of lower symmetry was looked for, except any that an order of spins or orbitals brings, so the crystal may be unstable against one.", "The values with spin–orbit coupling rest on a further run, with no atom moved and the spins started along c. All the others leave it out.", "The hull is built from a list of measured and predicted phases of these elements, in the same method. Most of those were relaxed by a learned potential and then loosely by DFT, which in a few left the potential's cell as it was.", "The states at the Fermi level are averaged over about 0.1 eV.", "The formation energy is relative to fcc Ca, double hcp La and rhombohedral Sb.", "Our list of phases has no other structure of this formula, so none was compared.", "r²SCAN+rVV10 can give a metal moments that are too large, or that the real one lacks, and can choose the wrong order."], "values": {"formation_energy_eV_per_atom": -1.144, "energy_above_hull_meV_per_atom": 58, "cohesive_energy_eV_per_atom": 4.33, "band_gap_eV": 0.0, "states_at_fermi_level_per_eV_per_atom": 0.39, "unenhanced_sommerfeld_coefficient_mJ_per_K2_per_mol_of_atoms": 0.91, "density_g_per_cm3": 5.66, "volume_Å3_per_atom": 31.6, "magnetic_order": "ferromagnetic", "kind_of_order_is_decided_in_this_method": true, "net_moment_μB_per_formula_unit": 1.65, "formation_energy_with_spin_orbit_eV_per_atom": -1.146, "band_gap_with_spin_orbit_eV": 0.0, "states_at_fermi_level_with_spin_orbit_per_eV_per_atom": 0.41, "dimensions_of_bonding": 3, "is_polar": false, "nearest_neighbours_Å": {"La–Sb": 3.21, "Ca–Sb": 3.33}, "neighbours": {"Ca": "6 Sb at 3.33 Å, 2 Ca at 3.35 Å and 6 La at 3.94 Å", "La": "5 Sb (2 at 3.21, 1 at 3.35 and 2 at 3.60 Å), 4 Ca at 3.94 Å and 6 La (2 at 4.04 and 4 at 4.08 Å)", "Sb": "5 La (2 at 3.21, 1 at 3.35 and 2 at 3.60 Å) and 4 Ca at 3.33 Å"}, "shortest_distances_of_other_pairs_Å": {"Sb–Sb": 3.91}, "lowest_mixture_of_other_formulas": [{"formula": "CaLa2Sb2", "space_group": "P4/mbm", "share_of_atoms": 0.469, "formation_energy_eV_per_atom": -1.271, "structure_is_from": "Alexandria"}, {"formula": "La2Sb", "space_group": "I4/mmm", "share_of_atoms": 0.281, "formation_energy_eV_per_atom": -1.091, "structure_is_from": "the Materials Project"}, {"formula": "Ca5Sb3", "space_group": "Pnma", "share_of_atoms": 0.25, "formation_energy_eV_per_atom": -1.196, "structure_is_from": "the Materials Project"}], "energy_above_that_mixture_meV_per_atom": 58}, "structure": {"cell": {"a": 9.337, "c": 6.698}, "sites": [["Ca", "4d", "1/3", "2/3", 0], ["La", "6g", 0.2498, 0, 0.25], ["Sb", "6g", 0.6083, 0, 0.25]], "relaxed_in": "r²SCAN+rVV10", "before_relaxation": {"source": "a calculated one from the Alexandria database", "space_group": "P6_3/mcm", "cell": {"a": 9.377, "c": 6.732}, "sites": [["Ca", "4d", "1/3", "2/3", 0], ["La", "6g", 0.2496, 0, 0.25], ["Sb", "6g", 0.6086, 0, 0.25]]}}, "run_times": {"relaxation_and_ground_state": ["The learned potential PET-MAD, first guess at the structure, which DFT may not use (16 atoms): 11 s on 4 vCPUs (AMD EPYC).", "r²SCAN+rVV10 single point (16 atoms, 36 k-points, spin-polarised): 28 s on 4 vCPUs (Intel Xeon).", "r²SCAN+rVV10 single point, 13 runs: from 7 s (16 atoms, 150 k-points, light settings) to 1.9 min (32 atoms, 144 k-points, spin-polarised) on 16 vCPUs, summing to 10 min.", "r²SCAN+rVV10 relaxation (16 atoms, 96 k-points, spin-polarised, 5 steps): 27 s on 16 vCPUs (AMD EPYC).", "r²SCAN+rVV10 single point with band energies (16 atoms, 288 k-points, bands at 68 k-points, spin-polarised): 53 s on 16 vCPUs (AMD EPYC).", "r²SCAN+rVV10 single point with density of states (16 atoms, 45 k-points, 360-point k-mesh for the density of states, spin-polarised): 26 s on 16 vCPUs (AMD EPYC).", "r²SCAN+rVV10+SOC single point with density of states (16 atoms, 45 k-points, 360-point k-mesh for the density of states): 74 s on 16 vCPUs (AMD EPYC).", "Together these used 3.5 vCPU-hours."]}}